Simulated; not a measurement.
{"molecule": "CuCp", "what": "How (cyclopentadienyl)copper ionises, takes up an electron and breaks into ions, in the gas", "formula": "C5H5Cu", "ligands": {"Cp": "cyclopentadienyl"}, "about": "Each species is calculated as one molecule in vacuum, in its lowest form found. Molecules are chosen to fill series, and some have never been made.", "series": ["The ions of MCp, in the gas", "The ions of CuX, in the gas", "Ions by the loss of Cp from MCp, in the gas", "Ions by the loss of X from CuX, in the gas"], "method": {"program": "PySCF 2.15.1, with density fitting. Our own code converges most of its orbitals, by direct minimisation, moves the atoms, and does some of its sums in a faster order.", "structures": "Relaxed in ωB97X-D3(BJ) and def2-TZVP (def2-SVP on C and H past 12 atoms), with core potentials beyond Kr, and with diffuse s and p functions for an anion. Differences of its forces gave the harmonic vibrations. Hirshfeld's charges and spins rest on spherical, spin-restricted Hartree–Fock atoms in their ground configurations, with fractional fillings.", "search": "A neutral's shapes, conformers and spins were searched with the learned potential OrbMol-v2, and then with DFT. Each ion was relaxed in its likely spins, first in def2-SVP, from the neutral's structure, from forms that the potential proposed and, with up to 8 atoms, from stretched and bent ones. It's the lowest form that any start reached, even if its bonds changed. Other isomers weren't searched for, and may lie lower.", "energies": "Differences of single points on those structures, with all electrons and scalar relativity (X2C), in x2c-TZVPPall with diffuse s, p and d functions (on H, x2c-TZVPall with a diffuse s). Each electronic state is the lowest found in ωB97X-D3(BJ), and the other methods start from it. Open shells are unrestricted, and so is a singlet where that was found to lower it. The main method is ωB97M-V, whose VV10 term is added after convergence, and B2GP-PLYP is a double hybrid. Each species has the spin that is lowest in ωB97M-V, unless all three other functionals put another lower. PBE0, and r²SCAN more so, tend to spread a hole or an extra electron too widely, which makes such ions too stable. An anion counts only if it holds its electron, in ωB97M-V and at its own structure, since the energy of one that doesn't depends on the basis.", "CCSD(T)": "On BHandHLYP's determinant of the same state, in x2c-QZVPPall with diffuse s to f functions (on H, x2c-TZVPPall with diffuse s and p). The empty orbitals are cut to the natural ones with fillings over about 10⁻⁴, and MP2 adds the rest. The valence is correlated, with the outer core of groups 1 to 12 and the filled d shell of groups 13 and 14. It isn't extrapolated to a complete basis.", "shared_terms": "Every method's value includes the same spin–orbit shift, from two-component X2C with Boettger's screening, in a split-valence basis, with 30% exact and 70% non-collinear Slater exchange, whose spin part is scaled where a transition metal's spin would otherwise change. In tests that scaling itself lowered a state by up to 0.14 eV (2% of an ionisation energy), and which states had it isn't recorded. The shift can also miss much of a degenerate level's lowering, which matters most in small radicals of heavy metals. Adiabatic values and thresholds are for 0 K, with the same unscaled zero-point energies. Vertical ones have none. An affinity is positive where the anion lies below the neutral.", "neutrals_whose_search_was_refined_in_PBE0-D3(BJ)_in_dft": ["CuCp", "Cp"]}, "checks_against_measurements": ["On 24 measured vertical ionisation energies of transition metals' compounds (d⁰ and d¹⁰ halides and oxides, metallocenes and two carbonyls), ωB97M-V is off by a mean of 0.22 eV (2.3%), which passes the limit of 5% that was set beforehand, as do its trends. It had no case like this one, so this counts as unchecked.", "On 23 measured adiabatic ionisation energies of transition metals' compounds (small oxides, carbonyls, Cp compounds and three monofluorides), ωB97M-V is off by a mean of 0.22 eV (2.9%), which passes the limit of 5% that was set beforehand, as do its trends. It had no case like this one, so this counts as unchecked.", "On 36 measured adiabatic electron affinities of transition metals' compounds (mostly oxides and carbonyls, with only two halides), ωB97M-V is off by a mean of 0.20 eV (9.8%), which passes the limit of 12% that was set beforehand, as do its trends. It had no case like this one, so this counts as unchecked.", "On 14 measured vertical detachment energies (two thirds of them of metal halides' closed-shell anions), ωB97M-V is off by a mean of 0.13 eV (2.7%), but that is too few to judge. It gave no value for 1 more. Its mean signed error is -2.0%, and its largest is 0.22 eV. Its differences between related molecules are 17% off, and 5 of the 5 that are clearly not zero have the right sign. The other methods' mean errors are PBE0-D3(BJ) 11.1% on 14, r²SCAN-D4 15.0% on 14, B2GP-PLYP-D3(BJ) 5.4% on 14, CCSD(T) 1.2% on 14.", "On 16 measured thresholds of dissociative ionisation (of halomethanes, three hydrides and three carbonyls), ωB97M-V is off by a mean of 0.25 eV (2.1%), which passes the limit of 3% that was set beforehand, as do its trends. It had no case like this one, so this counts as unchecked.", "Vertical affinities and the other thresholds have no check of their own."], "check_of_the_search": "120 of these molecules, of up to 25 atoms, were drawn at random and calculated again from other starts, with twice the search. Of 63 main-group ones, 59 kept their ionisation energies and adiabatic affinity within 0.05 eV (about 0.5% of an ionisation energy), and in 1 a value changed by over 0.2 eV or only one search found the ion. Of 57 with a transition metal, 54 kept their ionisation energies and adiabatic affinity within 0.05 eV (about 0.5% of an ionisation energy), and in none a value changed by over 0.2 eV or only one search found the ion.", "check_in_a_second_code": "Psi4 1.11 repeated ωB97M-V's single points for 56 small molecules drawn at random, from its own first guess and with no search for the electronic state. Of 99 adiabatic ionisation energies and affinities, 88 agree within 0.02 eV (about 0.2% of an ionisation energy, or 1% of an affinity), and 9 differ by over 0.1 eV. In 8 of those Psi4's total energies are the higher, as they would be if it stopped in a higher state. The median difference is 0.3 meV. ", "doubts": ["Some of these results are doubtful; see the notes after them."], "ionisation": {"vertical_ionisation_energy": {"eV": {"ωB97M-V": 7.67, "PBE0-D3(BJ)": 7.57, "r²SCAN-D4": 7.44, "B2GP-PLYP-D3(BJ)": 7.71, "CCSD(T)": 7.77}, "agreement": "They agree on its sign, and span 0.33 eV (4% of ωB97M-V's).", "of_which_eV": {"spin–orbit": -0.02}}, "adiabatic_ionisation_energy": {"eV": {"ωB97M-V": 7.52, "PBE0-D3(BJ)": 7.43, "r²SCAN-D4": 7.34, "B2GP-PLYP-D3(BJ)": 7.6, "CCSD(T)": 7.61}, "agreement": "They agree on its sign, and span 0.27 eV (4% of ωB97M-V's).", "of_which_eV": {"zero-point": -0.07, "spin–orbit": 0.0}}, "the_ion's_relaxation_from_the_neutral's_structure_in_ωB97M-V_eV": -0.1, "the_orbital_that_is_emptied_in_ωB97M-V": {"percent_on": {"C 2p": 79, "Cu 3d": 19}, "rms_radius_Å": 1.8, "without_that_electron_it_is_a": "doublet"}}, "attachment": {"vertical_electron_affinity": {"eV": {"ωB97M-V": 0.58, "PBE0-D3(BJ)": 0.73, "r²SCAN-D4": 1.0, "B2GP-PLYP-D3(BJ)": 0.66, "CCSD(T)": 0.73}, "agreement": "They agree on its sign, and span 0.42 eV (72% of ωB97M-V's).", "of_which_eV": {"spin–orbit": 0.0}}, "adiabatic_electron_affinity": {"eV": {"ωB97M-V": 0.72, "PBE0-D3(BJ)": 0.87, "r²SCAN-D4": 1.06, "B2GP-PLYP-D3(BJ)": 0.79, "CCSD(T)": 0.78}, "agreement": "They agree on its sign, and span 0.34 eV (47% of ωB97M-V's).", "of_which_eV": {"zero-point": 0.05, "spin–orbit": 0.0}}, "anion's_vertical_detachment_energy": {"eV": {"ωB97M-V": 1.07, "PBE0-D3(BJ)": 1.2, "r²SCAN-D4": 1.47, "B2GP-PLYP-D3(BJ)": 1.14, "CCSD(T)": 1.19}, "agreement": "They agree on its sign, and span 0.40 eV (37% of ωB97M-V's).", "of_which_eV": {"spin–orbit": 0.0}}, "the_ion's_relaxation_from_the_neutral's_structure_in_ωB97M-V_eV": -0.09, "the_extra_electron's_orbital_in_the_relaxed_anion_in_ωB97M-V": {"percent_on": {"Cu 4s": 86, "beyond the free atoms' filled and partly filled shells": 8}, "rms_radius_Å": 2.3, "without_that_electron_it_is_a": "singlet"}}, "breaking": {"a_threshold_is": "The least energy that an electron has to bring, for two parts at rest in their lowest forms. An ion can appear later than that, since no barrier or rate of breaking is calculated, and attachment happens only at the molecule's resonances, which aren't calculated either. A negative threshold means that the step gives out energy. To break a bond into neutrals or an ion pair, an electron usually has to excite the molecule first, which can take several eV more than the energy given. Only the breaks that are listed were calculated, and another, such as one within a ligand or the loss of H2 or HX, may need less.", "breaks": [{"parts": [{"species": "Cu", "name": "copper atom", "spins": {"Cu": "doublet", "Cu⁺": "singlet", "Cu⁻": "singlet"}, "in_ωB97M-V_eV": {"adiabatic ionisation energy": 7.7, "adiabatic electron affinity": 1.09}}, {"species": "Cp", "name": "cyclopentadienyl radical", "spins": {"Cp": "doublet", "Cp⁺": "triplet", "Cp⁻": "singlet"}, "in_ωB97M-V_eV": {"adiabatic ionisation energy": 8.32, "adiabatic electron affinity": 1.78}}], "thresholds": [{"bond dissociation energy at 0 K": "CuCp → Cu + Cp", "eV": {"ωB97M-V": 2.38, "PBE0-D3(BJ)": 2.14, "r²SCAN-D4": 2.21, "B2GP-PLYP-D3(BJ)": 2.36, "CCSD(T)": 2.63}, "agreement": "They agree on its sign, and span 0.49 eV (21% of ωB97M-V's).", "of_which_eV": {"zero-point": -0.12, "spin–orbit": 0.0}}, {"dissociative ionisation": "e⁻ + CuCp → Cu⁺ + Cp + 2 e⁻", "eV": {"ωB97M-V": 10.08, "PBE0-D3(BJ)": 10.13, "r²SCAN-D4": 10.49, "B2GP-PLYP-D3(BJ)": 10.19, "CCSD(T)": 10.37}, "agreement": "They agree on its sign, and span 0.41 eV (4% of ωB97M-V's).", "of_which_eV": {"zero-point": -0.12, "spin–orbit": 0.0}, "dissociation_energy_of_CuCp⁺_into_these_in_ωB97M-V_eV": 2.56}, {"dissociative ionisation": "e⁻ + CuCp → Cu + Cp⁺ + 2 e⁻", "eV": {"ωB97M-V": 10.7, "PBE0-D3(BJ)": 10.39, "r²SCAN-D4": 10.41, "B2GP-PLYP-D3(BJ)": 10.55, "CCSD(T)": 11.02}, "agreement": "They agree on its sign, and span 0.63 eV (6% of ωB97M-V's).", "of_which_eV": {"zero-point": -0.04, "spin–orbit": 0.0}, "dissociation_energy_of_CuCp⁺_into_these_in_ωB97M-V_eV": 3.18}, {"dissociative attachment": "e⁻ + CuCp → Cu⁻ + Cp", "eV": {"ωB97M-V": 1.29, "PBE0-D3(BJ)": 1.05, "r²SCAN-D4": 0.97, "B2GP-PLYP-D3(BJ)": 1.3, "CCSD(T)": 1.4}, "agreement": "They agree on its sign, and span 0.43 eV (33% of ωB97M-V's).", "of_which_eV": {"zero-point": -0.12, "spin–orbit": 0.0}, "dissociation_energy_of_CuCp⁻_into_these_in_ωB97M-V_eV": 2.01}, {"dissociative attachment": "e⁻ + CuCp → Cu + Cp⁻", "eV": {"ωB97M-V": 0.6, "PBE0-D3(BJ)": 0.41, "r²SCAN-D4": 0.53, "B2GP-PLYP-D3(BJ)": 0.53, "CCSD(T)": 0.82}, "agreement": "They agree on its sign, and span 0.41 eV (68% of ωB97M-V's).", "of_which_eV": {"zero-point": -0.12, "spin–orbit": 0.0}, "dissociation_energy_of_CuCp⁻_into_these_in_ωB97M-V_eV": 1.32}, {"ion pair": "e⁻ + CuCp → Cu⁺ + Cp⁻ + e⁻", "eV": {"ωB97M-V": 8.29, "PBE0-D3(BJ)": 8.4, "r²SCAN-D4": 8.8, "B2GP-PLYP-D3(BJ)": 8.36, "CCSD(T)": 8.56}, "agreement": "They agree on its sign, and span 0.51 eV (6% of ωB97M-V's).", "of_which_eV": {"zero-point": -0.12, "spin–orbit": 0.0}}]}], "notes": ["In ωB97M-V the lowest dissociative ionisation here is e⁻ + CuCp → Cu⁺ + Cp + 2 e⁻, at 10.08 eV. Another is lower in r²SCAN-D4.", "In ωB97M-V the lowest dissociative attachment here is e⁻ + CuCp → Cu + Cp⁻, at 0.60 eV. It's the lowest in the other methods too."]}, "structures": [{"species": "CuCp", "spin": "singlet", "in_ωB97X-D3(BJ)": {"parts": [{"part": "Cu", "count": 1, "Hirshfeld_charge_e": 0.46}, {"part": "Cp", "count": 1, "distances_Å": {"Cu–C": [2.191, 2.192, 2.192, 2.192, 2.192]}, "Hirshfeld_charge_e": -0.46}], "zero_point_energy_eV": 2.257, "atoms_Å": "Cu 0.000 0.000 0.000; C 1.971 -0.148 0.946; C 1.079 -1.054 1.590; C 0.639 -2.002 0.621; C 1.260 -1.682 -0.621; C 2.083 -0.537 -0.420; H 2.506 0.661 1.422; H 0.820 -1.053 2.639; H -0.012 -2.844 0.806; H 1.162 -2.240 -1.542; H 2.718 -0.073 -1.161"}}, {"species": "CuCp⁺", "spin": "doublet", "⟨S²⟩_in_ωB97M-V": 0.76, "spins_relaxed": ["doublet", "quartet"], "starts_relaxed": {"by the learned potential": 18, "by DFT": 3}, "in_ωB97X-D3(BJ)": {"parts": [{"part": "Cu", "count": 1, "Hirshfeld_charge_e": 0.71, "Hirshfeld_spin": 0.21}, {"part": "Cp", "count": 1, "distances_Å": {"Cu–C": [2.229, 2.231, 2.235, 2.239, 2.25]}, "Hirshfeld_charge_e": 0.29, "Hirshfeld_spin": 0.79}], "zero_point_energy_eV": 2.19, "atoms_Å": "Cu 0.000 0.000 0.000; C 2.008 -0.174 0.957; C 1.067 -1.115 1.616; C 0.647 -2.047 0.673; C 1.298 -1.722 -0.567; C 2.138 -0.554 -0.365; H 2.519 0.639 1.453; H 0.791 -1.085 2.661; H -0.012 -2.886 0.841; H 1.199 -2.271 -1.495; H 2.775 -0.102 -1.112"}}, {"species": "CuCp⁻", "spin": "doublet", "⟨S²⟩_in_ωB97M-V": 0.75, "starts_relaxed": {"by the learned potential": 14, "by DFT": 2}, "in_ωB97X-D3(BJ)": {"parts": [{"part": "Cu", "count": 1, "Hirshfeld_charge_e": -0.21, "Hirshfeld_spin": 0.87}, {"part": "Cp", "count": 1, "distances_Å": {"Cu–C": [2.257, 2.395, 2.399, 2.601, 2.604]}, "Hirshfeld_charge_e": -0.79, "Hirshfeld_spin": 0.13}], "zero_point_energy_eV": 2.206, "atoms_Å": "Cu 0.000 0.000 0.000; C 2.004 -0.519 0.901; C 1.136 -1.448 1.539; C 0.763 -2.421 0.582; C 1.392 -2.101 -0.642; C 2.160 -0.929 -0.452; H 2.497 0.320 1.374; H 0.825 -1.418 2.575; H 0.086 -3.249 0.751; H 1.283 -2.643 -1.574; H 2.769 -0.434 -1.198"}}], "notes_on_the_results": {"doubts": ["CuCp⁻ keeps 1 imaginary mode, of up to 67i cm⁻¹, which pushing the atoms that way didn't remove."]}, "run_times": ["ωB97X-D3(BJ) relaxations of a neutral species, with its vibrations, and its single points in four functionals and with spin–orbit coupling, and its ions at that structure, its Hartree–Fock orbitals and its dipole in small fields, in PySCF (11 atoms): 721 s on 8 vCPUs (AMD EPYC).", "CCSD(T) in a quadruple-zeta basis, in PySCF, 6 runs (11 atoms): 300 to 5,424 s each on 16 vCPUs (AMD EPYC, Intel Xeon).", "search over the ions' shapes, conformers and spins, with the learned potential OrbMol-v2, 2 runs (10 to 11 atoms): 26 to 28 s each on 4 vCPUs (AMD EPYC).", "ωB97X-D3(BJ) relaxations of a cation, with its vibrations, and its single points in four functionals and with spin–orbit coupling, in PySCF (11 atoms): 880 s on 8 vCPUs (AMD EPYC).", "ωB97X-D3(BJ) relaxations of an anion, with its vibrations, and its single points in four functionals and with spin–orbit coupling, in PySCF (11 atoms): 577 s on 8 vCPUs (AMD EPYC).", "ωB97X-D3(BJ) relaxations of a neutral species, with its vibrations, and its single points in four functionals and with spin–orbit coupling, and its ions at that structure, its Hartree–Fock orbitals and its dipole in small fields, in PySCF, 2 runs (1 to 10 atoms): 34 to 519 s each on 4 vCPUs (AMD EPYC).", "CCSD(T) in a quadruple-zeta basis, in PySCF, 3 runs (1 atoms): 12 to 32 s each on 4 vCPUs (AMD EPYC).", "ωB97X-D3(BJ) relaxations of a cation, with its vibrations, and its single points in four functionals and with spin–orbit coupling, in PySCF, 2 runs (1 to 10 atoms): 14 to 537 s each on 4 vCPUs (AMD EPYC).", "ωB97X-D3(BJ) relaxations of an anion, with its vibrations, and its single points in four functionals and with spin–orbit coupling, in PySCF, 2 runs (1 to 10 atoms): 33 to 441 s each on 4 vCPUs (AMD EPYC).", "CCSD(T) in a quadruple-zeta basis, in PySCF, 3 runs (10 atoms): 145 to 487 s each on 8 vCPUs (AMD EPYC, Intel Xeon)."]}